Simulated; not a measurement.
{"formula": "MoCrPt14", "space_group": "P4/mmm", "property": "relaxed structure and formation energy", "method": {"name": "r²SCAN", "program": "our DFT code", "known_error": "On magnetic metals in our tests, it missed measured formation enthalpies by 0.08 eV per atom and volumes by 2% on average. Its competing phases and elements may have used any of our builds. Put on one zero, their energies agreed within 0.13 meV per atom in nine of ten, but about one magnetic run in fifty ended in another state."}, "notes": ["A learned potential took the relaxation's first steps, and DFT finished it. No distortion of lower symmetry was looked for, except any that an order of spins or orbitals brings, so the crystal may be unstable against one.", "The values with spin–orbit coupling rest on a further run, with no atom moved and the spins started along c. All the others leave it out. In our tests on six compounds, our DFT code and VASP differed by 0.01 eV per atom on average in the coupling's effect on the formation energy.", "The hull is built from a list of measured and predicted phases of these elements, in the same method. Most of those were relaxed by a learned potential and then loosely by DFT, which in a few left the potential's cell as it was.", "In our tests the cohesive energies of 22 transition metals missed by 0.4 eV per atom on average, and a compound carries its elements' errors in proportion.", "The states at the Fermi level are averaged over about 0.1 eV.", "A label such as Pt1 counts that element's sites, in the structure's order.", "The formation energy is relative to bcc Mo, antiferromagnetic bcc Cr and fcc Pt.", "Our list of phases has no other structure of this formula, so none was compared.", "r²SCAN puts the magnetic metals Cr, Fe and Co too low in energy beside many of their compounds, so one that has been made can seem unstable, most of all where that element is among its competing phases. In our tests, the formation energies of CoSb, Co₂P, Zr₂Co, HfCo₂, FeGe, FeSi and Cr₃Si lay about 0.1 to 0.2 eV per atom above measured ones, but those of Pt's alloys with Cr or Fe (CrPt₃, FePt, FePt₃ and Fe₃Pt) lay about as far below.", "r²SCAN can give a metal moments that are too large, or that the real one lacks, and can choose the wrong order."], "caution": "Some of these results are doubtful; see the notes after them.", "values": {"formation_energy_eV_per_atom": -0.188, "energy_above_hull_meV_per_atom": 13, "cohesive_energy_eV_per_atom": 5.73, "band_gap_eV": 0.0, "states_at_fermi_level_per_eV_per_atom": 1.0, "unenhanced_sommerfeld_coefficient_mJ_per_K2_per_mol_of_atoms": 2.37, "density_g_per_cm3": 19.73, "volume_Å3_per_atom": 15.14, "magnetic_order": "antiferromagnetic", "kind_of_order_is_decided_in_this_method": false, "net_moment_μB_per_formula_unit": 0.0, "formation_energy_with_spin_orbit_eV_per_atom": -0.173, "band_gap_with_spin_orbit_eV": 0.0, "states_at_fermi_level_with_spin_orbit_per_eV_per_atom": 1.04, "dimensions_of_bonding": 3, "is_polar": false, "nearest_neighbours_Å": {"Cr–Pt": 2.73, "Mo–Pt": 2.73, "Pt–Pt": 2.73}, "neighbours": {"Mo": "12 Pt (8 at 2.73 and 4 at 2.77 Å) [cuboctahedron]", "Cr": "12 Pt (8 at 2.73 and 4 at 2.77 Å) [cuboctahedron]", "Pt1, Pt2 and Pt3": "12 Pt at 2.77 to 2.83 Å [cuboctahedron]", "Pt4": "8 Pt at 2.73 Å, 2 Mo at 2.77 Å and 2 Cr at 2.77 Å [cuboctahedron]", "Pt5": "1 Mo at 2.73 Å, 10 Pt (2 at 2.73, 4 at 2.77 and 4 at 2.83 Å) and 1 Cr at 2.73 Å [cuboctahedron]"}, "shortest_distances_of_other_pairs_Å": {"Mo–Cr": 3.92}, "lowest_mixture_of_other_formulas": [{"formula": "MoPt8", "space_group": "I4/mmm", "share_of_atoms": 0.562, "formation_energy_eV_per_atom": -0.194, "structure_is_from": "Alexandria"}, {"formula": "CrPt5", "space_group": "Cmmm", "share_of_atoms": 0.25, "formation_energy_eV_per_atom": -0.239, "structure_is_from": "Alexandria"}, {"formula": "CrPt8", "space_group": "I4/mmm", "share_of_atoms": 0.188, "formation_energy_eV_per_atom": -0.17, "structure_is_by_analogy": true}], "energy_above_that_mixture_meV_per_atom": 13}, "structure": {"cell": {"a": 5.542, "c": 7.889}, "sites": [["Mo", "1a", 0, 0, 0], ["Cr", "1c", 0.5, 0.5, 0], ["Pt", "1b", 0, 0, 0.5], ["Pt", "1d", 0.5, 0.5, 0.5], ["Pt", "2e", 0, 0.5, 0.5], ["Pt", "2f", 0, 0.5, 0], ["Pt", "8r", 0.2497, 0.2497, 0.2415]], "relaxed_in": "r²SCAN", "before_relaxation": {"source": "a calculated one from the Alexandria database", "space_group": "P4/mmm", "cell": {"a": 5.603, "c": 7.876}, "sites": [["Mo", "1a", 0, 0, 0], ["Cr", "1c", 0.5, 0.5, 0], ["Pt", "1b", 0, 0, 0.5], ["Pt", "1d", 0.5, 0.5, 0.5], ["Pt", "2e", 0, 0.5, 0.5], ["Pt", "2f", 0, 0.5, 0], ["Pt", "8r", 0.2502, 0.2502, 0.2421]]}}, "notes_on_the_results": {"notes": ["The magnetic order is undecided, since the lowest states are too close to rank with confidence."]}, "run_times": {"relaxation_and_ground_state": ["The learned potential PET-OMat, first guess at the structure, which DFT may not use (16 atoms): 9 s on 4 vCPUs (AMD EPYC).", "Our DFT code, r²SCAN single point, 3 runs (16 atoms, spin-polarised): from 18 s (36 k-points) to 28 s (192 k-points, light settings) on 4 vCPUs (Intel Xeon), summing to 71 s.", "Our DFT code, r²SCAN single point, 9 runs (spin-polarised): from 15 s (16 atoms, 200 k-points, light settings) to 1.7 min (32 atoms, 432 k-points) on 16 vCPUs, summing to 5.5 min.", "Our DFT code, r²SCAN relaxation, 4 runs (spin-polarised): from 37 s (16 atoms, 150 k-points, 5 steps) to 3.1 min (32 atoms, 432 k-points, 4 steps) on 16 vCPUs (Intel Xeon), summing to 5.9 min.", "Our DFT code, r²SCAN single point with band energies (32 atoms, 432 k-points, bands at 58 k-points, spin-polarised): 2.7 min on 16 vCPUs (Intel Xeon).", "Our DFT code, r²SCAN single point with density of states (32 atoms, 54 k-points, 432-point k-mesh for the density of states, spin-polarised): 53 s on 16 vCPUs (Intel Xeon).", "Our DFT code, r²SCAN+SOC single point with density of states (32 atoms, 54 k-points, 432-point k-mesh for the density of states): 5.5 min on 16 vCPUs (Intel Xeon).", "Together these used 5.5 vCPU-hours."]}}